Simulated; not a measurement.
{"formula": "Ti4NSe5", "space_group": "C2/m", "property": "orbital make-up of the electronic states", "method": {"name": "r²SCAN, with Löwdin's projections of the states", "program": "our DFT code", "known_error": "In our tests on 61 crystals, our DFT code and VASP agreed within 0.05 eV on a centre and 1 point on a share nine times in ten, but another choice of orbitals often changes a share by 10 to 60% of itself, and typically moves a centre by 0.1 eV, or by 0.3 for an early metal's d and 0.7 for a metal's p."}, "notes": ["Our DFT code projects the states on free atoms' orbitals, made orthogonal by Löwdin's method, and our own script averages over energy, so counts and shares are approximate.", "A shell's centre is the mean energy of the middle 80% of its filled states, over all its element's atoms, and its marks are the means around their 10% and 90% points. Its count includes its share of the bonds, so a formally empty shell has one too.", "What a shell has below the lowest energy that is counted, as in the 2s bands of N, O and F, is left out, so its count can be short.", "Energies are from the Fermi level, and states are counted down to −12 eV. A shell may have gaps between its marks, so its centre is a mean and needn't be a level. Weight in a distant band can pull a mark far out, and the centre too.", "Densities of states are of both spins, and are converged to about 5%, except beside narrow peaks and in dips. Those at the Fermi level are averaged over about 0.1 eV, so beside a steep edge they take in its tail.", "The rest of the states lies in shells that aren't named, such as most elements' outer s, or in no orbital, as between the atoms. Most metals' empty p shells aren't projected on, so their neighbours' counts and shares take in part of that weight.", "These states are calculated without spin–orbit coupling, which would split Se 4p."], "structure": {"cell": {"a": 15.707, "b": 3.39, "c": 7.048, "beta": 102.41}, "sites": [["Ti", "4i", 0.1341, 0, 0.0666], ["Ti", "4i", 0.4991, 0, 0.2124], ["N", "2a", 0, 0, 0], ["Se", "2c", 0, 0, 0.5], ["Se", "4i", 0.3335, 0, 0.1724], ["Se", "4i", 0.3385, 0, 0.6677]], "relaxed_in": "r²SCAN", "starting_structure": "a calculated one from the Alexandria database"}, "values": {"filled_shells": {"Ti 3d": {"electrons_per_atom": 2.6, "centre_eV": -2.51, "lower_mark_eV": -5.1, "upper_mark_eV": -0.3}, "N 2p": {"electrons_per_atom": 4.2, "centre_eV": -5.11, "lower_mark_eV": -6.0, "upper_mark_eV": -3.8}, "Se 4p": {"electrons_per_atom": 4.4, "centre_eV": -3.08, "lower_mark_eV": -5.0, "upper_mark_eV": -1.1}}, "states_at_the_fermi_level_per_eV_per_atom": 0.48, "mean_states_per_eV_per_atom_in_ranges_from_the_fermi_level": {"−1.5 to 0 eV": 0.47, "−0.3 to 0 eV": 0.49, "0 to 0.3 eV": 0.37, "0 to 1.5 eV": 0.61}, "shares_at_the_fermi_level_percent": {"Ti 3d": 72, "Se 4p": 24, "N 2p": 1, "the rest": 2}, "states_at_the_fermi_level_per_eV_per_atom_of_its_element": {"Ti 3d": 0.87, "N 2p": 0.038, "Se 4p": 0.23}}, "ground_state": {"method": "r²SCAN", "program": "our DFT code", "energy_above_hull_meV_per_atom": 118, "magnetic_order": "none"}, "notes_on_the_results": {"notes": ["Within 1.5 eV of the Fermi level the density of states, per eV and atom and averaged over about 0.1 eV, is highest (1.52) at the upper end of that range. Within 1.5 eV of the Fermi level it is lowest (0.27) at +0.60 eV."]}, "run_times": {"this_property": ["Our DFT code, r²SCAN single point with density of states (10 atoms, 605 k-points, 4,000-point k-mesh for the density of states): 71 s on 16 vCPUs (AMD EPYC)."]}}